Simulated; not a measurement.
{"formula": "Na2Cu2UTe4", "space_group": "C2/m", "property": "orbital make-up of the electronic states", "method": {"name": "r²SCAN+rVV10, with Löwdin's projections of the states", "program": "our DFT code", "known_error": "In our tests on 61 crystals, our DFT code and VASP agreed within 0.05 eV on a centre and 1 point on a share nine times in ten, but another choice of orbitals often changes a share by 10 to 60% of itself, and typically moves a centre by 0.1 eV, or by 0.3 for an early metal's d and 0.7 for a metal's p."}, "notes": ["Our DFT code projects the states on free atoms' orbitals, made orthogonal by Löwdin's method, and our own script averages over energy, so counts and shares are approximate.", "A shell's centre is the mean energy of the middle 80% of its filled states, over all its element's atoms, and its marks are the means around their 10% and 90% points. Its count includes its share of the bonds, so a formally empty shell has one too.", "Energies are from the Fermi level, and states are counted down to −12 eV, or −17 for U 6d, Te 5s and Te 5p. A shell may have gaps between its marks, so its centre is a mean and needn't be a level. Weight in a distant band can pull a mark far out, and the centre too.", "In reality the 5f states of U are much changed by spin–orbit coupling and by correlation, which are left out, so their figures are only a rough guide.", "Densities of states are of both spins, and are converged to about 5%, except beside narrow peaks and in dips. Those at the Fermi level are averaged over about 0.1 eV, so beside a steep edge they take in its tail.", "The rest of the states lies in shells that aren't named, such as most elements' outer s, or in no orbital, as between the atoms. Most metals' empty p shells aren't projected on, so their neighbours' counts and shares take in part of that weight.", "The d shell of U is wide enough to take in part of the neighbours' states, so its weight in the filled states and at the Fermi level can be too high.", "These states are calculated without spin–orbit coupling, which would split Te 5p.", "The remaining notes are on the crystal's structure and ground state.", "A partly filled 5f shell has several states in r²SCAN, and a calculation can end in one that is up to 0.1 eV per atom above the lowest, with another gap and another ranking of the magnetic orders. In our tests, r²SCAN's volumes for metals with moments on uranium ran from 4% too small to 7% too large.", "DFT can miss strong correlation in the 5f bands of uranium, so the real states at the Fermi level may be quite different.", "r²SCAN+rVV10 can give a metal moments that are too large, or that the real one lacks, and can choose the wrong order."], "caution": "The crystal's structure or ground state is in some doubt; see the notes after the results.", "structure": {"cell": {"a": 15.379, "b": 4.245, "c": 8.071, "beta": 113.31}, "sites": [["Na", "4i", 0.13, 0, 0.5604], ["Cu", "4i", 0.31, 0, -0.0018], ["U", "2a", 0, 0, 0], ["Te", "4i", 0.2136, 0, 0.2115], ["Te", "4i", 0.4819, 0, 0.2548]], "relaxed_in": "r²SCAN+rVV10", "starting_structure": "a calculated one from the Alexandria database"}, "values": {"filled_shells": {"Cu 3d": {"electrons_per_atom": 9.8, "centre_eV": -2.71, "lower_mark_eV": -3.8, "upper_mark_eV": -1.5}, "U 6d": {"electrons_per_atom": 2.6, "centre_eV": null, "lower_mark_eV": null, "upper_mark_eV": -1.5}, "U 5f": {"electrons_per_atom": 3.0, "centre_eV": -1.07, "lower_mark_eV": -2.5, "upper_mark_eV": -0.5}, "Te 5s": {"electrons_per_atom": 1.7, "centre_eV": -11.52, "lower_mark_eV": -12.0, "upper_mark_eV": -9.1}, "Te 5p": {"electrons_per_atom": 4.7, "centre_eV": -3.11, "lower_mark_eV": -4.9, "upper_mark_eV": -1.3}}, "states_at_the_fermi_level_per_eV_per_atom": 0.26, "mean_states_per_eV_per_atom_in_ranges_from_the_fermi_level": {"−1.5 to 0 eV": 0.56, "−0.3 to 0 eV": 0.088, "0 to 0.3 eV": 0.35, "0 to 1.5 eV": 0.64}, "shares_at_the_fermi_level_percent": {"U 5f": 65, "Te 5p": 24, "Cu 3d": 4, "U 6d": 3, "Te 5s": 1, "the rest": 3}, "states_at_the_fermi_level_per_eV_per_atom_of_its_element": {"Cu 3d": 0.048, "U 6d": 0.075, "U 5f": 1.51, "Te 5s": 0.003, "Te 5p": 0.14}}, "ground_state": {"method": "r²SCAN+rVV10", "program": "our DFT code", "energy_above_hull_meV_per_atom": 12, "magnetic_order": "antiferromagnetic"}, "notes_on_the_results": {"notes": ["Part of U 6d lies far down, among the s bands, which pull its lower mark down to −11.2 eV, and can pull its centre too, which comes out at −4.02 eV, so neither is given as a value.", "Within 1.5 eV of the Fermi level the density of states, per eV and atom and averaged over about 0.1 eV, is highest (1.87) at +1.40 eV. Within 1.5 eV of the Fermi level it is lowest (0.056) at −0.20 eV.", "The remaining notes are on the crystal's structure and ground state.", "The ground state's moments on uranium are the spins alone, without the orbital moments that spin–orbit coupling brings. The real moments on uranium, and their order, may be quite different, and in many such metals they vanish."]}, "run_times": {"this_property": ["Our DFT code, r²SCAN+rVV10 single point with density of states (18 atoms, 9×9×9 k-mesh, 16×16×16 k-mesh for the density of states, spin-polarised): 60 min on 16 vCPUs (Intel Xeon)."]}}